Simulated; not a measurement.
{"formula": "KLiZnP2O7", "space_group": "Pmc2_1", "property": "spin–orbit splittings at the band edges", "method": {"name": "r²SCAN with spin–orbit coupling", "program": "dft", "known_error": "In our tests on 11 semiconductors with no atom heavier than tellurium, r²SCAN's split-off energies were typically 5% under the measured ones (in Carrier and Wei, arXiv:cond-mat/0403409), while its gaps are usually too narrow, and its spin splittings have had only one test against measurement (Sakano et al., arXiv:1205.3005)."}, "notes": ["The bands, and so the gap, were made self-consistent with spin–orbit coupling, with no atom moved.", "Coordinates of k are in the reciprocal axes of the conventional cell.", "The remaining notes are on the crystal's structure and ground state.", "The gap in r²SCAN is typically 20 to 30% too narrow, by our tests."], "values": {"r²SCAN_gap_without_the_coupling_eV": 5.11, "r²SCAN_gap_with_the_coupling_eV": 5.11, "valence_top_at": "near k = (0, 0.37, 0)", "conduction_bottom_at": "Γ", "valence_spin_splitting_meV": 2, "conduction_spin_splitting_meV": 0, "conduction_spin_splitting_coefficient_α_eV_Å": "under 0.05"}, "structure": {"cell": {"a": 12.424, "b": 5.054, "c": 10.24}, "sites": [["K", "2a", 0, 0.0097, 0], ["K", "2b", 0.5, 0.5075, 0.2757], ["Li", "4c", 0.2509, 0.4632, 0.9868], ["Zn", "4c", 0.2493, 0.0387, 0.2835], ["P", "4c", 0.1174, 0.4733, 0.7304], ["P", "4c", 0.3825, 0.0307, 0.5359], ["O", "2a", 0, 0.4493, 0.2879], ["O", "2b", 0.5, 0.0592, 0.9835], ["O", "4c", 0.1245, 0.172, 0.7423], ["O", "4c", 0.1265, 0.4252, 0.0934], ["O", "4c", 0.1951, 0.391, 0.3256], ["O", "4c", 0.3057, 0.1173, 0.9443], ["O", "4c", 0.3747, 0.078, 0.1749], ["O", "4c", 0.3735, 0.3259, 0.5269]], "relaxed_in": "r²SCAN", "starting_structure": "a calculated one from the Materials Project"}, "ground_state": {"method": "r²SCAN", "program": "dft", "energy_above_hull_meV_per_atom": 0, "magnetic_order": "none"}, "notes_on_the_results": {"notes": ["Without the coupling, neither edge is a threefold level that lies clear of the other bands, so no split-off energy is given.", "Spins at the valence edge: the band's two branches lie 1.9 meV apart. The edge lies 0.155 Å⁻¹ from the zone-boundary point k = (0, 0.5, 0), where time reversal makes them meet, and 31 meV higher than the band there. That is more than the splitting, so the edge has been moved by something else, and no linear coefficient describes it.", "Spins at the conduction edge: the band's two branches lie within 1 meV of each other. Near Γ they have no splitting that is linear in k, or one with a coefficient under 0.05 eV Å."]}, "run_times": {"this_property": ["r²SCAN+SOC single point with band energies (48 atoms, 16 k-points, with a search for the band edges over many further k-points): 4.1 min on 16 vCPUs (AMD EPYC)."]}}